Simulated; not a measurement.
{"formula": "Sc3Pt2Ga4", "space_group": "C2/m", "property": "plasma frequency and Fermi velocity", "method": {"name": "r²SCAN", "program": "The DFT code and BoltzTraP2 26.3.1", "known_error": "In our tests on 28 metals, its plasma frequencies missed the measured ones by 13% in the median and were mostly too high, most of all in the magnets Fe and FeSn, at 1.7 and 2.6 times the measured."}, "notes": ["BoltzTraP2 interpolated the bands from 2806 irreducible k-points. The sums over the Fermi surface are at 300 K, without spin–orbit coupling. The plasma frequency is Drude's, unscreened. All electrons are taken to have one mean free path λ, which isn't calculated. Correlations that make electrons heavier are left out."], "structure": {"cell": {"a": 9.726, "b": 4.364, "c": 8.248, "beta": 117.67}, "sites": [["Sc", "2a", 0, 0, 0], ["Sc", "4i", 0.3375, 0, 0.3286], ["Pt", "4i", 0.3897, 0, 0.7249], ["Ga", "4i", 0.0914, 0, 0.4235], ["Ga", "4i", 0.3124, 0, 0.9792]], "relaxed_in": "r²SCAN", "starting_structure": "a calculated one from the Open Quantum Materials Database"}, "values": {"plasma_frequency_eV": 3.25, "rms_fermi_velocity_1e5_m_per_s": 4.96, "resistivity_times_mean_free_path_1e-16_ohm_m2": 24.2, "lowest_plasma_frequency_eV": 2.87, "highest_plasma_frequency_eV": 3.52, "resistivity_times_mean_free_path_along_best_axis_1e-16_ohm_m2": 20.4, "resistivity_times_mean_free_path_along_worst_axis_1e-16_ohm_m2": 31.6}, "ground_state": {"method": "r²SCAN", "program": "dft", "energy_above_hull_meV_per_atom": 17, "magnetic_order": "none"}, "notes_on_the_results": {"notes": ["The plasma frequency is 3.52 eV along b, 3.35 at 9° from the normal to the bc plane and 2.87 at 9° from c, with a root mean square of 3.25. On their own k-mesh, these sums have 0.28 states per eV and atom at the Fermi level.", "The resistivity times λ is 20.4 × 10⁻¹⁶ Ω m² along b, 23.1 at 10° from a and 31.6 at 10° from the normal to the ab plane, with a harmonic mean of 24.2."]}, "run_times": {"this_property": ["r²SCAN single point with band energies, 8 runs (9 atoms, 288 k-points): from 8 s (bands at 134 k-points) to 32 s (bands at 1,403 k-points) on 16 vCPUs (AMD EPYC), summing to 2.7 min.", "BoltzTraP2, band interpolation and Boltzmann transport, 4 runs (9 atoms): from 6 s (4 bands, 134 irreducible k-points) to 54 s (5 bands, 2,806 irreducible k-points) on 4 vCPUs (AMD EPYC), summing to 74 s.", "Together these used 48 vCPU-minutes."]}}